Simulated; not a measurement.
{"formula": "Ba3(BO3)P", "space_group": "P6_3/mmc", "property": "point defect", "of": {"defect": "Ba vacancy", "site": ["Ba", "4f", "1/3", "2/3", 0.5989]}, "method": {"name": "HSE06 supercell at one k-point, with the atoms held where r²SCAN left them after a search in PBEsol, and corrected for its size", "program": "VASP 6.6.1, with our DFT code for the band gap and the permittivities, and pydefect 0.10.1 for the correction", "known_error": "This sort of defect wasn't checked systematically, but donors' levels deeper than 0.1 eV were 0.3 eV from measured ones on average, and anion vacancies' 0.5 eV; it binds localised holes less deeply than our study in r²SCAN, by up to 2 eV in the widest gaps."}, "notes": ["The remaining notes are on the crystal's structure and ground state.", "The gap in r²SCAN is typically 20 to 30% too narrow, by our tests."], "caution": "Some of these results are doubtful; see the notes after them.", "structure": {"cell": {"a": 5.515, "c": 13.615}, "sites": [["Ba", "2b", 0, 0, 0.25], ["Ba", "4f", "1/3", "2/3", 0.5989], ["B", "2c", "1/3", "2/3", 0.25], ["P", "2a", 0, 0, 0], ["O", "6h", 0.4785, 0.957, 0.25]], "relaxed_in": "r²SCAN", "starting_structure": "a measured one from the Crystallography Open Database"}, "values": {"host_band_gap_eV": 2.27, "stable_charges": null, "transition_levels": [{"charges": "0/-1", "above_valence_band_eV": null, "below_conduction_band_eV": null}, {"charges": "-1/-2", "above_valence_band_eV": null, "below_conduction_band_eV": null}]}, "ground_state": {"method": "r²SCAN", "program": "our DFT code", "energy_above_hull_meV_per_atom": 0, "magnetic_order": "none"}, "notes_on_the_results": {"notes": ["Charges from +4 to −2 were calculated, in a supercell of 48 atoms whose images lie 9.6 Å apart. There, at one mean-value k-point, away from Γ, VASP relaxed 27 defect structures with PBEsol, and then, with r²SCAN, the best at each charge that the defect held. A relaxation stops, often at its first step in the second functional, once it is predicted to gain under 4 meV more in the first or 8 meV in the second, and that gain is counted. One that runs out of steps may have up to 50 meV left. The size correction (after Kumagai and Oba) uses a static permittivity of 14.5 to 15.4 by axis. Of two sites it is on the one that is lowest at a charge of −2, by 0.69 eV in PBEsol. Its other charges were started only there, and on another site its levels may differ.", "VASP then ran HSE06 on two of the defect's structures and on the perfect cell, with the atoms held. Those are the states that were stable in r²SCAN or might become so, and the hybrid hasn't tested any other charge. The valence-band top is the perfect cell's highest level, moved by r²SCAN's step from its k-point to the true top, and the gap of 2.3 eV is HSE06's by our DFT code.", "As the Fermi level rises through the gap, the defect's charge seems to go from 0 to −1, then −2. (0/−1) isn't settled: at a charge of 0, a further hole may well be held like the one before it, but this method can't show by how much. (−1/−2) isn't settled: at a charge of −1, the study in r²SCAN, with self-interaction taken out, traps its hole, and the hybrid binds it less than that study does, and by under 0.6 eV if at all, on a structure from that study. It isn't known whether the defect can turn positive.", "Counting from the valence-band top, the study from r²SCAN's energies, in the same gap, has (0/−1) not settled; (−1/−2) at 0.55 eV. That study's energy at a charge of −1 isn't plain r²SCAN's, whose self-interaction tends to spread a carrier. The trapped hole's energy is taken from its orbital, as calculated in the same structure without that carrier.", "At a charge of −2, its 3 nearest O (at first 2.73 Å away) move about 0.35 Å outwards.", "With self-interaction taken out, the study in r²SCAN traps a hole 0.55 eV from the valence-band top, at a charge of −1. Methods can differ by half an eV or more on such a carrier, even on one structure.", "At a charge of +4 at least one starting structure didn't settle, or rearranged the whole cell, and is left out. At a charge of 0 or above, the vacancy's holes can bond the anions around it in many ways. So further starting structures brought those anions together, or moved one towards the empty site. The most promising new structures, if any, were also relaxed in r²SCAN, and count where it finds them clearly lower. A still lower one isn't ruled out.", "These further numbers aren't settled. A state at a charge of −1 isn't counted, since a carrier is bound less than in r²SCAN with its self-interaction taken out. If it is counted, then by HSE06's own states, at −1 and −2, (−1/−2) lies 0.18 eV above the valence-band top."]}, "run_times": {"this_property": ["Our DFT code, r²SCAN single point (16 atoms, 32 k-points): 7 s on 4 vCPUs (AMD EPYC).", "Our DFT code, HSE06 single point with band energies (16 atoms, 32 k-points, bands at 1 k-point): 40 s on 16 vCPUs (AMD EPYC).", "Our DFT code, r²SCAN single point with band energies (16 atoms, 81 k-points, bands at 4 k-points): 11 s on 4 vCPUs (AMD EPYC).", "Our DFT code, r²SCAN DFPT Γ-point phonons, permittivity and Born charges with their ground state (16 atoms, 50 k-points, further k-points of its own for the field's response): 51 s on 16 vCPUs (AMD EPYC).", "pydefect, finite-size charge corrections, 39 runs: 2 to 8 s each on 4 vCPUs, summing to 1.8 min.", "Its runs, timed or not, include those on the perfect crystal, and the semilocal search for the defect's structures."]}}